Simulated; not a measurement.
{"formula": "CrCl3", "space_group": "C2/m", "property": "a calculation that gave no result", "of": "relaxed structure and ground state", "method": {"name": "AM05", "program": "VASP 6.6.1", "in_general": "The crystal is relaxed with density functional theory in VASP, a plane-wave PAW code, using AM05, a GGA functional, with spin. DFT starts from a learned potential's guess (PET-MAD or PET-OMat) where that lies near the starting structure, and from the starting structure too where the guess goes far. A few collinear magnetic orders are tried wherever a moment survives, and the relaxation keeps the starting symmetry unless such an order lowers it. All this is at 0 K, for perfectly ordered crystals, without zero-point energy, spin–orbit coupling, a Hubbard U or long-range dispersion forces. VASP gives the energies, forces and stresses, and our own optimiser moves the atoms and the cell, with the stress corrected for the finite cutoff.", "caveats": ["An early structure has it in P3₂12. This is the accepted one at room temperature, in C2/m."]}, "notes": ["Its times may leave out other runs that it had begun."], "structure": {"relaxed_in": null, "starting_structure": "a calculated one from the Materials Project", "before_relaxation": {"space_group": "C2/m", "cell": {"a": 6, "b": 10.383, "c": 6.29, "beta": 107.49}, "sites": [["Cr", "4g", 0, 0.1667, 0], ["Cl", "4i", 0.2135, 0, 0.2234], ["Cl", "8j", 0.2481, 0.3222, 0.2224]]}}, "notes_on_the_results": {"notes": ["The electrons did not reach self-consistency."]}, "run_times": {"this_calculation": ["VASP, AM05 single point (8 atoms, 3×3×3 k-mesh, spin-polarised, light settings): 34 s on 16 vCPUs (AMD EPYC).", "The learned potential PET-OMat, finite-difference Hessian to precondition DFT's relaxation, 3 runs (8 atoms): 11 to 13 s each on 4 vCPUs (AMD EPYC), summing to 36 s.", "VASP, AM05 relaxation, 2 runs (8 atoms, spin-polarised): 37 min (3×3×3 k-mesh, 12 steps) and 78 min (18 k-points, 7 steps) on 16 vCPUs (AMD EPYC).", "VASP, AM05 relaxation, with its SCF unconverged, 2 runs (8 atoms, 18 k-points, spin-polarised): 26 to 63 min each on 16 vCPUs (Intel Xeon).", "VASP, check of an input that wasn't run, unfinished: 1 s on 16 vCPUs (Intel Xeon).", "Together these used 54 vCPU-hours."]}}